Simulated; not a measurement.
{"formula": "SiP", "space_group": "Cmc2_1", "property": "surface energy and band edges", "of": {"face": "(0 0 1)", "terminations": ["P, with 2 P at 0.67 Å beneath it as cut", "P, with 2 P at 0.67 Å beneath it as cut"]}, "method": {"name": "r²SCAN+rVV10 on a slab, with HSE06 for the band edges that are marked so", "program": "dft", "known_error": "In our tests on ten faces, ionisation energies were on average 0.4 eV off in HSE06 and 0.8 in r²SCAN, and up to 1.1 and 1.7 too low (MgO), and seven faces' affinities 0.3 and 0.4 eV off on average, and up to 0.9 and 1.2; the surface energy is untested."}, "notes": ["Layers, chains or molecules can stay where they began, with forces under the limit, so the outer atoms' moves are unsure.", "The cut breaks no bond between nearest neighbours.", "The slab's two sides end in the same planes, but their atoms may lie differently, so its energy and stress are their means, and any pair of numbers has one for each.", "The slab is bare and stoichiometric. A learned potential (PET-OMat) chose its cut, and r²SCAN+rVV10 relaxed it from the crystal's own positions, with its middle held. A reconstruction may have been missed.", "The remaining notes are on the crystal's structure and ground state.", "The gap in r²SCAN+rVV10 is typically 20 to 30% too narrow, by our tests."], "structure": {"cell": {"a": 3.518, "b": 20.508, "c": 13.829}, "sites": [["Si", "4a", 0, 0.0599, 0], ["Si", "4a", 0, 0.1707, 0.0416], ["Si", "4a", 0, 0.202, 0.6129], ["Si", "4a", 0, 0.205, 0.4438], ["Si", "4a", 0, 0.4326, 0.9288], ["Si", "4a", 0, 0.4356, 0.0981], ["P", "4a", 0, 0.0004, 0.6401], ["P", "4a", 0, 0.1138, 0.3521], ["P", "4a", 0, 0.2311, 0.9018], ["P", "4a", 0, 0.3106, 0.6423], ["P", "4a", 0, 0.3444, 0.1897], ["P", "4a", 0, 0.4589, 0.3993]], "relaxed_in": "r²SCAN+rVV10", "starting_structure": "a measured one from the Crystallography Open Database", "slab": {"atoms": 48, "thickness_A": 27.7, "surface_cell": {"a": 3.52, "b": 10.4, "gamma": 80.3}}}, "values": {"mean_surface_energy_J_per_m2": 0.14, "cleavage_energy_meV_per_A2": 17.8, "ionisation_energy_eV": [5.49, 5.54], "electron_affinity_eV": [4.08, 4.13], "ionisation_energy_hse06_eV": [5.72, 5.76], "electron_affinity_hse06_eV": [3.85, 3.9], "mean_tensile_surface_stress_averaged_over_directions_N_per_m": 0.1, "outer_atoms_move_out_from_slab_middle_A": [{"P": 0.0}, {"P": 0.01}]}, "ground_state": {"method": "r²SCAN+rVV10", "program": "dft", "energy_above_hull_meV_per_atom": 0, "magnetic_order": "none"}, "run_times": {"this_property": ["The learned potential PET-OMat, first guess at the structure, which DFT may not use (24 atoms): 11 s on 4 vCPUs (AMD EPYC).", "The learned potential PET-OMat, screening and relaxations of candidate slabs, 2 runs: 2.2 min (at most 200 atoms, 1 face) and 4.0 min (at most 128 atoms, 12 faces) on 16 vCPUs (Intel Xeon).", "r²SCAN+rVV10 single point, 3 runs (12 k-points, cell with vacuum): from 11 s (24 atoms) to 19 s (48 atoms) on 16 vCPUs (AMD EPYC), summing to 46 s.", "r²SCAN+rVV10 single point, 2 runs (24 atoms): 20 s (24 k-points) and 22 s (8 k-points, cell with vacuum) on 4 vCPUs (AMD EPYC).", "r²SCAN+rVV10 relaxation in a fixed cell, 2 runs (10 k-points, cell with vacuum, 4 steps): 15 s (24 atoms) and 23 s (48 atoms) on 16 vCPUs (AMD EPYC).", "r²SCAN+rVV10 single point with band energies (48 atoms, 12 k-points, bands at 29 k-points, cell with vacuum): 44 s on 16 vCPUs (AMD EPYC).", "r²SCAN+rVV10 single point with band energies, 2 runs (24 atoms, bands at 1 k-point): 15 s (20 k-points) and 22 s (40 k-points) on 4 vCPUs (AMD EPYC).", "HSE06 single point with band energies (24 atoms, 40 k-points, bands at 5 k-points): 46 s on 32 vCPUs (AMD EPYC).", "HSE06 single point (24 atoms, 8 k-points, cell with vacuum): 87 s on 16 vCPUs (AMD EPYC).", "Together these used 3.1 vCPU-hours."]}}